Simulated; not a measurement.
{"title": "Co-reactant's ligand exchange, on hydroxylated bixbyite In₂O₃(111), with 3.4 bridging OH per nm²: first Sn(iPr)(NMe₂)₃ binds at O–H and loses NMe₂ as HNMe₂; and in this step H₂O replaces the grafted group's NMe₂ with OH, releasing HNMe₂", "sort": "co-reactant's ligand exchange", "process": "Steps of this sort occur in a co-reactant's half-cycle of atomic layer deposition. These molecules and this surface are one of many combinations that were calculated for comparison, and need not be a working process.", "equation": "O–Sn(iPr)(NMe₂)₂* + H₂O → O–Sn(iPr)(NMe₂)(OH)* + HNMe₂", "notation": "A star marks what is bound to the surface. The atoms before a grafted atom count the surface's hydrogens that its ligands have taken, and it may be bonded to more. iPr is isopropyl and NMe₂ is dimethylamido.", "surface": "hydroxylated bixbyite In₂O₃(111), with 3.4 bridging OH per nm², carrying the product of O–H* + Sn(iPr)(NMe₂)₃ → O–Sn(iPr)(NMe₂)₂* + HNMe₂. Its Sn atom is bonded to one O of the face's own", "molecules": ["Sn(iPr)(NMe₂)₃, tris(dimethylamido)(isopropyl)tin", "H₂O, water", "HNMe₂, dimethylamine"], "series": [{"series": "on several surfaces: first Sn(iPr)(NMe₂)₃ binds at X–H and loses NMe₂ as HNMe₂; and in this step H₂O replaces the grafted group's NMe₂ with OH, releasing HNMe₂", "what_changes": "the surface", "here": "hydroxylated bixbyite In₂O₃(111), with 3.4 bridging OH per nm²"}, {"series": "on hydroxylated bixbyite In₂O₃(111), with 3.4 bridging OH per nm²: first a precursor of Sn binds at O–H and loses NMe₂ as HNMe₂; and in this step H₂O replaces the grafted group's NMe₂ with OH, releasing HNMe₂", "what_changes": "the rest of the precursor", "here": "Sn(iPr)(NMe₂)₃"}], "method": {"slab": "The slab was cut from the bulk crystal, with 3 trilayers, of which the lowest is held. Water was split on it, at places that were sought with the learned potential PET-MAD and ranked in r²SCAN+rVV10. Its back has the same ending, which is held too. The cell has r²SCAN+rVV10's own lattice constants. For this record DFT relaxed all but the 49 held atoms of the slab's 166 (In₄₈SnC₇H₃₀N₂O₇₈), in a periodic cell of 14.32 by 14.32 Å at 120° (1.78 nm²) that is 27.5 Å high.", "dft": "Plane-wave PAW DFT in our DFT code, with a cutoff of 540 eV (around which the plane waves fade out), the Γ point alone, Gaussian smearing of 0.01 eV and a dipole correction. Each gas is one molecule in a box, at the same cutoff. Structures were converged on r²SCAN+rVV10's own forces, to 0.03 eV/Å unless a doubt says otherwise, by our optimiser, in which a learned potential only chooses the next point. Each energy is then a single point with a search for lower electronic states, magnetic ones included. The values in HSE06-D3(BJ), rev-vdW-DF2, RPBE and ωB97M-V are such single points on r²SCAN+rVV10's structures, and not those methods' own minima or saddles. RPBE has no dispersion term, so can put a state that dispersion binds, as it does a large adsorbed molecule, far too high.", "search": "Paths were searched with the potential PET-MAD (PET-MAD-S 1.6, learned from r²SCAN without spin), with D3(BJ) added. From 2 choices of reacting atoms it relaxed 220 poses with the bonds half made, tried to climb from 33 of them to saddles, and drove the bonds from 20 other starts, and found 25 paths, repeats included. A second learned potential made 143 further searches for saddles and relaxed 200 poses of the adsorbed gas. 5 of the lowest paths were then tried in DFT. The record gives one that runs downhill from the gas if there is one, and otherwise the lowest, preferring those without side reactions. A lower path, or another reaction altogether, may exist. Any barrier between the gas and the path's start wasn't searched for in DFT.", "zero_point_terms": "They are harmonic, from the vibrations of 16 atoms at and around the reacting bonds, with all the others held. Each is for r²SCAN+rVV10's own states, and needn't suit a method whose value is between others. None is given for a value whose free molecule isn't wholly among those atoms.", "warnings": "The optimiser's points go through the program's interface for dynamics, which can warn of a trajectory's energy whenever the search jumps to an unrelated structure. A real change of electronic state at a given structure shows against its single point, and is then listed as a doubt."}, "known_errors": ["This sort of step missed our check against measurements. Against 4 measured apparent activation energies, of silanes with silica's OH and of water with Al–CH₃, with zero-point terms added, r²SCAN+rVV10 was off by 0.27 eV on average (31% of their mean size), and too low in 2. On the same structures the error was 0.26 eV (30%) in HSE06-D3(BJ), 0.28 eV (33%) in rev-vdW-DF2, 0.48 eV (56%) in RPBE. Of 5 differences over 0.3 eV between those cases, r²SCAN+rVV10 had the right sign in 3, and was off by 0.45 eV (55%) on average. One reference was measured in supercritical CO₂, and one is our slope through two measured rates. No barrier of a metal precursor, or on a nitride, was checked. As a rough test of energies, one molecule's ligand exchanges in r²SCAN+rVV10 released this share of a whole cycle's measured heat, which includes the film's condensation: 72% for Al₂O₃.", "In 97 random steps of this kind, searched with one potential, a second search with twice the tries found a path more than 0.1 eV lower, or one with no barrier, in 16, where barriers averaged 0.9 eV. Three slower ones hadn't ended, and neither search can find a mechanism that wasn't among its routes.", "On our structures, mostly of non-metals, VASP's single points repeated 133 of r²SCAN+rVV10's barriers to 0.008 eV on average (1% of their mean size), and 159 reaction energies to 0.012 eV (1%). A finer k-mesh moved such values by under 0.01 eV on average (under 1%), and by 0.17 eV at most.", "Energies are electronic ones, extrapolated to no smearing, with no zero-point, thermal or entropy terms and no spin–orbit coupling. They hold for this slab and coverage, and the slab's size wasn't varied for this case."], "reacting_bonds": {"site_and_mechanism": "at the grafted Sn, with the molecule's hydrogen going straight to the NMe₂", "bonds_to_form": ["H168–N150", "Sn138–O167"], "bonds_to_break": ["O167–H168"], "bonds_free_to_break_or_stay": ["In109–N150", "Sn138–N150"]}, "outcome": "No saddle was found, and the barrier is unknown. The path that ran downhill began 0.50 eV above the reactants apart, and the way there wasn't calculated.", "values": [{"quantity": "barrier", "definition": "No saddle was found, in r²SCAN+rVV10. The other methods didn't test that.", "eV": null}, {"quantity": "adsorption energy", "definition": "The energy of the adsorbed complex less that of the reactants apart. It's negative where the gas binds, before it reacts. Only places near the reacting sites were searched.", "eV": {"r²SCAN+rVV10": -0.8, "HSE06-D3(BJ)": -0.71, "rev-vdW-DF2": -0.63, "RPBE": -0.13, "ωB97M-V": -0.73}, "agreement": "The slab's 4 methods with dispersion agree on the sign, and span 0.17 eV, or 21% of r²SCAN+rVV10's value. RPBE, without dispersion, has the same sign as r²SCAN+rVV10.", "zero_point_term_to_add_eV": {"r²SCAN+rVV10": 0.12}}, {"quantity": "reaction energy", "definition": "The energy of the products apart less that of the reactants apart. It's negative where the step releases energy. The surface after was relaxed from this path's end, and may not be in its lowest form.", "eV": {"r²SCAN+rVV10": 0.2, "HSE06-D3(BJ)": 0.19, "rev-vdW-DF2": 0.16, "RPBE": -0.36, "ωB97M-V": 0.3}, "agreement": "The slab's 4 methods with dispersion agree on the sign, and span 0.14 eV, or 70% of r²SCAN+rVV10's value. RPBE, without dispersion, has the opposite sign to r²SCAN+rVV10."}, {"quantity": "reaction energy to the lowest product found", "definition": "The same equation's energy, to the lowest product of a separate search over sites and conformers, which a learned potential proposed and DFT relaxed. No path to that product was calculated. This case's series take this value. Its route or site, before it relaxed: at the grafted Sn, with the molecule's hydrogen going straight to the NMe₂. In it In114 is bonded to O123, O122, O89, O124, O95 and O167; Sn138 is bonded to O130, O167, N150 and C140; O167 is bonded to H169, Sn138 and In114.", "eV": {"r²SCAN+rVV10": -0.17, "HSE06-D3(BJ)": -0.1, "rev-vdW-DF2": -0.17, "RPBE": -0.82, "ωB97M-V": -0.07}, "agreement": "The slab's 4 methods with dispersion agree on the sign, and span 0.10 eV, or 59% of r²SCAN+rVV10's value. RPBE, without dispersion, has the same sign as r²SCAN+rVV10."}, {"quantity": "reaction energy before anything leaves", "definition": "The energy of the path's end less that of the reactants apart.", "eV": {"r²SCAN+rVV10": -1.21, "HSE06-D3(BJ)": -1.13, "rev-vdW-DF2": -0.99, "RPBE": -0.39, "ωB97M-V": -1.15}, "agreement": "The slab's 4 methods with dispersion agree on the sign, and span 0.22 eV, or 18% of r²SCAN+rVV10's value. RPBE, without dispersion, has the same sign as r²SCAN+rVV10.", "zero_point_term_to_add_eV": {"r²SCAN+rVV10": 0.15}}, {"quantity": "desorption energy of what leaves", "definition": "The energy of the products apart less that of the path's end. It includes the surface's relaxation afterwards, and no barrier to it was searched for.", "eV": {"r²SCAN+rVV10": 1.41, "HSE06-D3(BJ)": 1.32, "rev-vdW-DF2": 1.15, "RPBE": 0.03, "ωB97M-V": 1.45}, "agreement": "The slab's 4 methods with dispersion agree on the sign, and span 0.30 eV, or 21% of r²SCAN+rVV10's value."}], "notes": ["DFT's first path began at +0.50 eV from the reactants apart in r²SCAN+rVV10, had no saddle, and left the barrier unknown. It then tried the proposed paths that have saddles. That gave a path whose saddles and end reach +0.23 eV, and whose last energy, with any further reactions, is +0.19 eV. It was less sound or not clearly better, so this record gives the first. The first's last energy is +0.20 eV."], "states": {"about": "All of these are r²SCAN+rVV10's, unless a key names another method. An atom's number is its place in the cell, and a bonded neighbour is any atom within about 1.3 times the sum of the covalent radii, which at a saddle can be a mere contact. Energies count from the surface before the step, with any arriving gas far away. Stiff vibrations are the harmonic ones above 1300 cm⁻¹, of the atoms around the reacting bonds alone. A slab's gap and edges are those of the whole thin slab at its k-points, surface states and underside included, so they aren't the material's own. Where a molecule has no bound empty level, its LUMO is a state of its box. The dipole is the whole cell's, and is positive where its positive end is on top.", "in_order": [{"state": "the surface before the step", "is": "a minimum", "lengths_Å": {"In109–N150": 2.37, "Sn138–N150": 2.12}, "bonded_neighbours_Å": {"In109": "O118 2.13, O95 2.13, O122 2.19, O84 2.21, O99 2.31, N150 2.37", "Sn138": "O130 1.92, N159 2.11, N150 2.12, C140 2.19", "N150": "C151 1.47, C149 1.48, Sn138 2.12, In109 2.37"}, "bader_charges_e": {"In109": 1.93, "Sn138": 1.99, "N150": -1.19}, "gap_eV": {"r²SCAN+rVV10": 1.79, "HSE06-D3(BJ)": 2.72}, "band_edges_from_the_vacuum_eV": {"r²SCAN+rVV10": {"highest_filled": -5.23, "lowest_empty": -3.44}, "HSE06-D3(BJ)": {"highest_filled": -5.88, "lowest_empty": -3.16}}, "dipole_e_Å": 0.5}, {"state": "the arriving gas", "is": "a molecule of H₂O", "lengths_Å": {"O167–H168": 0.96}, "stiff_vibrations_per_cm": [1642, 3811, 3913], "bonded_neighbours_Å": {"O167": "H168 0.96, H169 0.96", "H168": "O167 0.96"}, "bader_charges_e": {"O167": -1.13, "H168": 0.57}, "homo_lumo_gap_eV": {"r²SCAN+rVV10": 7.22, "HSE06-D3(BJ)": 7.97}}, {"state": "the adsorbed complex", "is": "a minimum off the path, the lowest that was found with the gas whole, which may lie at another site", "energy_eV": -0.8, "lengths_Å": {"O167–H168": 0.99, "O167–In113": 2.45, "H168–In113": 2.46}, "stiff_vibrations_per_cm": [1674, 3348, 3483], "bonded_neighbours_Å": {"In113": "O122 2.09, O121 2.14, O88 2.15, O126 2.22, O94 2.29, O167 2.45", "O167": "H169 0.98, H168 0.99, In113 2.45", "H168": "O167 0.99"}, "bader_charges_e": {"In113": 1.94, "O167": -1.23, "H168": 0.61, "sum over the atoms from the gas": -0.01}, "gap_eV": {"r²SCAN+rVV10": 1.74, "HSE06-D3(BJ)": 2.62}, "dipole_e_Å": 0.35, "other_bonds_since_the_reactants": "In113–O167 formed"}, {"state": "the path's start", "is": "no minimum, but the point from which DFT's free relaxation began, as the potential's search placed it", "energy_eV": 0.5, "lengths_Å": {"H168–N150": 4.5, "Sn138–O167": 3.69, "O167–H168": 0.96, "In109–N150": 2.16, "Sn138–N150": 4.26}, "other_bonds_since_the_reactants": "O124–Sn138 formed"}, {"state": "the path's end", "is": "a minimum", "energy_eV": -1.21, "lengths_Å": {"H168–N150": 1.03, "Sn138–O167": 2.05, "O167–H168": 2.1, "In109–N150": 2.35, "Sn138–N150": 3.78}, "stiff_vibrations_per_cm": [1464, 3334, 3812], "bonded_neighbours_Å": {"In109": "O118 2.12, O95 2.17, O122 2.18, O84 2.22, O99 2.31, N150 2.35", "Sn138": "O130 1.98, O167 2.05, O124 2.25, N159 2.14, C140 2.18", "N150": "H168 1.03, C151 1.47, C149 1.48, In109 2.35", "O167": "H169 0.96, Sn138 2.05", "H168": "N150 1.03"}, "bader_charges_e": {"In109": 1.93, "Sn138": 2.14, "N150": -1.08, "O167": -1.23, "H168": 0.41}, "gap_eV": {"r²SCAN+rVV10": 1.49, "HSE06-D3(BJ)": 2.37}, "dipole_e_Å": -0.09, "other_bonds_since_the_reactants": "O124–Sn138 formed"}, {"state": "the surface after the step", "is": "a minimum", "lengths_Å": {"Sn138–O167": 2.03}, "stiff_vibrations_per_cm": [3840], "bonded_neighbours_Å": {"In109": "O118 2.09, O122 2.12, O84 2.13, O95 2.14, O99 2.27", "Sn138": "O130 1.97, O167 2.03, O124 2.32, N159 2.14, C140 2.18", "O167": "H169 0.96, Sn138 2.03"}, "bader_charges_e": {"In109": 1.91, "Sn138": 2.12, "O167": -1.24}, "gap_eV": {"r²SCAN+rVV10": 1.44, "HSE06-D3(BJ)": 2.33}, "band_edges_from_the_vacuum_eV": {"r²SCAN+rVV10": {"highest_filled": -5.99, "lowest_empty": -4.55}, "HSE06-D3(BJ)": {"highest_filled": -6.62, "lowest_empty": -4.29}}, "dipole_e_Å": -0.58, "other_bonds_since_the_reactants": "O124–Sn138 formed"}, {"state": "the leaving gas", "is": "a molecule of C₂H₇N", "lengths_Å": {"H168–N150": 1.01}, "stiff_vibrations_per_cm": [1477, 3516], "bonded_neighbours_Å": {"N150": "H168 1.01, C149 1.45, C151 1.45", "H168": "N150 1.01"}, "bader_charges_e": {"N150": -1.03, "H168": 0.34}, "homo_lumo_gap_eV": {"r²SCAN+rVV10": 5.15, "HSE06-D3(BJ)": 5.61}}]}, "structures": {"about": "Positions in Å of the reacting groups and the atoms that hold them, with the vacuum along +z. The slab is periodic in its plane, so two bonded atoms may be printed a cell apart. The minima and saddles are r²SCAN+rVV10's.", "the path's start": "O84 6.91 0.08 12.23; O95 9.15 0.83 13.79; O99 7.48 -2.25 13.72; In109 7.21 -0.03 14.47; O118 5.24 -0.83 14.72; O122 6.90 2.12 14.86; O124 10.99 2.54 15.08; O130 10.99 0.19 16.59; Sn138 10.91 2.07 17.04; C140 12.32 2.86 18.49; C149 6.69 -0.96 17.31; N150 7.79 -0.77 16.41; C151 8.70 -1.86 16.53; H152 7.03 -1.01 18.36; H153 6.12 -1.90 17.12; H154 5.97 -0.14 17.23; H155 9.62 -1.70 15.95; H156 8.25 -2.86 16.23; H157 9.05 -2.02 17.56; N159 9.00 2.91 17.09; O167 9.98 0.43 20.21; H168 9.07 0.53 20.52; H169 9.91 -0.22 19.50", "the path's end": "O84 6.88 0.07 12.18; O95 9.08 0.81 13.73; O99 7.52 -2.19 13.84; In109 7.17 0.03 14.38; O118 5.26 -0.84 14.75; O122 6.93 2.14 14.87; O124 11.00 2.35 15.12; O130 10.77 -0.12 16.38; Sn138 10.63 1.66 17.23; C140 12.37 2.23 18.43; C149 6.35 -0.27 17.41; N150 7.58 -0.49 16.63; C151 8.12 -1.84 16.90; H152 6.59 -0.20 18.48; H153 5.66 -1.09 17.23; H154 5.86 0.65 17.08; H155 9.13 -1.90 16.50; H156 7.46 -2.59 16.46; H157 8.17 -2.02 17.98; N159 9.13 3.15 16.96; O167 9.42 0.82 18.66; H168 8.29 0.14 17.02; H169 9.77 -0.07 18.83"}, "run_times": ["search for the lowest product with the learned potential PET-MAD and D3(BJ), 2 runs (169 to 176 atoms): 313 to 655 s each on 16 vCPUs (Intel Xeon).", "first guesses at the step's saddles with the learned potential PET-MAD and D3(BJ), 2 runs (169 to 176 atoms): 599 to 987 s each on 16 vCPUs (AMD EPYC).", "relaxations with a learned potential, and not DFT, 3 runs (159 to 169 atoms): 43 to 66 s each on one shared H100.", "checks of the proposed structures with the learned potential PET-MAD and D3(BJ), 3 runs (169 to 176 atoms): 63 to 269 s each on 8 vCPUs (AMD EPYC, Intel Xeon).", "r²SCAN+rVV10 relaxation in our DFT code, with the learned potential PET-MAD choosing the steps, 14 runs (138 to 169 atoms): 57 to 441 s each on 16 vCPUs (AMD EPYC, Intel Xeon).", "r²SCAN+rVV10 single point in our DFT code, with a search for lower electronic states, 19 runs (138 to 169 atoms): 74 to 490 s each on 16 vCPUs (AMD EPYC, AMD EPYC 9755, Intel Xeon, Intel Xeon 6975P-C).", "r²SCAN+rVV10 relaxation of a molecule in our DFT code, with the learned potential PET-MAD choosing the steps (38 atoms): 47 s on 16 vCPUs (AMD EPYC).", "r²SCAN+rVV10 single point of a molecule in our DFT code, with a search for lower electronic states (38 atoms): 33 s on 16 vCPUs (AMD EPYC).", "search for the step's paths with the learned potential PET-MAD and D3(BJ) (169 atoms): 7,582 s on 16 vCPUs (AMD EPYC).", "searches for saddles and their ends with a learned potential, and not DFT, 3 runs (169 atoms): 33 to 292 s each on one shared H100.", "turning groups about their bonds, with no energies: 3 s on 4 vCPUs (AMD EPYC).", "r²SCAN+rVV10 relaxation of a molecule in our DFT code, with the learned potential PET-MAD choosing the steps, 4 runs (3 to 10 atoms): 12 to 40 s each on 8 vCPUs (AMD EPYC, Intel Xeon).", "r²SCAN+rVV10 single point of a molecule in our DFT code, with a search for lower electronic states, 4 runs (3 to 10 atoms): 15 to 36 s each on 8 vCPUs (AMD EPYC, Intel Xeon).", "r²SCAN+rVV10 search for saddles and their ends in our DFT code, with the learned potential PET-MAD choosing the steps, 2 runs (169 atoms): 1,561 to 1,795 s each on 16 vCPUs (AMD EPYC, Intel Xeon).", "rev-vdW-DF2 single point in our DFT code, with a search for lower electronic states, 2 runs (159 to 166 atoms): 238 to 274 s each on 16 vCPUs (Intel Xeon).", "RPBE single point in our DFT code, with a search for lower electronic states, 2 runs (159 to 166 atoms): 68 to 92 s each on 16 vCPUs (AMD EPYC, Intel Xeon).", "HSE06-D3(BJ) single point in our DFT code, with a search for lower electronic states, 2 runs (159 to 166 atoms): 20 to 22 s each on one H100.", "ωB97M-V single point in our DFT code, with a search for lower electronic states, 2 runs (159 to 166 atoms): 42 to 44 s each on one H100.", "rev-vdW-DF2 single point of a molecule in our DFT code, with a search for lower electronic states, 3 runs (3 to 10 atoms): 11 to 33 s each on 8 vCPUs (AMD EPYC, AMD EPYC 9755).", "RPBE single point of a molecule in our DFT code, with a search for lower electronic states, 3 runs (3 to 10 atoms): 6 to 19 s each on 8 vCPUs (AMD EPYC, AMD EPYC 9755).", "HSE06-D3(BJ) single point of a molecule in our DFT code, with a search for lower electronic states, 3 runs (3 to 10 atoms): 12 to 34 s each on 8 vCPUs (AMD EPYC, AMD EPYC 9755).", "ωB97M-V single point of a molecule in our DFT code, with a search for lower electronic states, 3 runs (3 to 10 atoms): 34 to 136 s each on 8 vCPUs (AMD EPYC, AMD EPYC 9755).", "rev-vdW-DF2 single points on 3 structures in our DFT code, with a search for lower electronic states (169 atoms): 230 s on 16 vCPUs (AMD EPYC).", "RPBE single points on 3 structures in our DFT code, with a search for lower electronic states (169 atoms): 262 s on 16 vCPUs (Intel Xeon).", "HSE06-D3(BJ) single points on 3 structures in our DFT code, with a search for lower electronic states (169 atoms): 62 s on one H100.", "ωB97M-V single points on 3 structures in our DFT code, with a search for lower electronic states (169 atoms): 134 s on one H100.", "r²SCAN+rVV10 force constants by finite differences in our DFT code, 7 runs (159 to 169 atoms): 929 to 3,545 s each on 16 vCPUs (AMD EPYC, Intel Xeon).", "r²SCAN+rVV10 force constants by finite differences in our DFT code, 3 runs (3 to 10 atoms): 35 to 81 s each on 8 vCPUs (AMD EPYC).", "rev-vdW-DF2 single points on 4 structures in our DFT code, with a search for lower electronic states (169 atoms): 575 s on 16 vCPUs (AMD EPYC 9755).", "RPBE single points on 4 structures in our DFT code, with a search for lower electronic states (169 atoms): 509 s on 16 vCPUs (Intel Xeon).", "HSE06-D3(BJ) single points on 4 structures in our DFT code, with a search for lower electronic states (169 atoms): 77 s on one H100.", "ωB97M-V single points on 4 structures in our DFT code, with a search for lower electronic states (169 atoms): 175 s on one H100."]}